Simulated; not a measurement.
{"formula": "Li2B2O4(OH)4", "space_group": "P2_1/c", "property": "lattice thermal conductivity", "of": {"temperature_K": 300}, "method": {"name": "the phonons' Boltzmann equation with three-phonon, four-phonon and isotope scattering, and wave-like tunnelling between branches, on forces from r²SCAN+rVV10", "program": "The DFT code, and phono3py 4.13, with our own scripts for the force constants, the four-phonon rates and the isotopes' scattering", "known_error": "In our test of r²SCAN+rVV10 near 300 K on 14 crystals of layers or chains, and none of molecules, it was typically a factor of 1.4 from the measured value, and mostly too high. None of those was a metal or a magnet, or held hydrogen. Our first tests had four-phonon rates from the quartic constants alone. With this record's method, on r²SCAN's or r²SCAN+rVV10's forces from the DFT code, 68 crystals' conductivities near 300 K lay a median of 12% above their measured values, and missed them by a factor of 1.3 on average. Most of those have no molecular ion."}, "notes": ["The conductivity is a mean over directions, for the perfect lattice as it is at 0 K, whether or not that survives to this temperature.", "The force constants were fitted to the forces in 70 randomly displaced supercells, with Born charges found by perturbation theory with r²SCAN.", "Across weak bonds the value is the least sure: in three layered crystals, other random supercells moved it by 11 to 24%, and the ratio of the best direction to the worst by up to 37%.", "The strongest bonds set the cubic forces' share, which says little of a loosely held atom.", "The carriers' medians are weighted by the heat that each mode carries, and that of the free path needn't be the product of the other two. These medians follow whichever modes still carry the heat, so more scattering can raise them.", "Branches are counted from the lowest at each wavevector.", "The phonons' mesh has 175 wavevectors, and a listed mode's share of the heat is that of all its equivalent wavevectors together. The modes nearest Γ also stand for the longer waves that the mesh misses, so their shares, and those of the lowest frequencies, depend on the mesh. The four-phonon rates are sampled at random, so the lifetime and share of a mode that is scattered mostly that way can be far off.", "Tunnelling between branches is in the conductivity, and is left out of the shares of the heat and of the medians.", "Hydrogen's zero-point motion is large, and its effect on the force constants is left out. In our test, r²SCAN gave LiH 1.5 times its measured conductivity, and NaH 3 times a pressed pellet's.", "An element's sites are numbered in the order in which the structure lists them.", "Wavevectors q are in the reciprocal axes of the conventional cell.", "The remaining notes are on the crystal's structure and ground state.", "The gap in r²SCAN+rVV10 is typically 20 to 30% too narrow, by our tests."], "structure": {"cell": {"a": 6.954, "b": 7.775, "c": 4.987, "beta": 98.92}, "sites": [["Li", "4e", 0.0971, 0.1744, 0.0623], ["H", "4e", 0.3439, 0.7207, 0.2603], ["H", "4e", 0.3963, 0.1339, 0.4149], ["B", "4e", 0.2004, 0.5332, 0.0287], ["O", "4e", 0.0528, 0.6235, 0.8231], ["O", "4e", 0.1046, -0.0006, 0.7719], ["O", "4e", 0.2557, 0.127, 0.415], ["O", "4e", 0.3565, 0.6537, 0.0985]], "relaxed_in": "r²SCAN+rVV10", "starting_structure": "a measured one from the Crystallography Open Database"}, "values": {"conductivity_W_per_m_K": 3.1, "conductivity_by_axis_W_per_m_K": {"a": 2.6, "b": 3.5, "c": 3.3}, "principal_conductivities_W_per_m_K": [2.3, 3.5, 3.5], "isotopically_pure_conductivity_W_per_m_K": 3.1, "conductivity_in_100_nm_grains_W_per_m_K": 2.5, "conductivity_by_axis_within_one_100_nm_grain_W_per_m_K": {"a": 2.2, "b": 2.8, "c": 2.7}, "frequency_below_which_heat_is_carried_in_100_nm_grains_cm-1": {"50%": 76, "90%": 161}, "percent_of_heat_by_the_lowest_three_branches_in_100_nm_grains": 72, "lattice_thermal_diffusivity_mm2_per_s": 1.2, "isochoric_heat_capacity_MJ_per_m3_K": 2.55, "heat_carriers": {"median_free_path_nm": 20, "median_speed_km_per_s": 3.5, "median_lifetime_ps": 4.6, "percent_of_heat_capacity_that_carries_half_the_heat": 0.76}, "frequency_below_which_heat_is_carried_cm-1": {"50%": 71, "90%": 150}, "percent_of_heat_by_frequency_cm-1": {"0 to 50": 22, "50 to 100": 54, "100 to 150": 14, "150 to 200": 4, "200 to 250": 1, "250 to 300": 1, "over 300": 5}, "percent_of_heat_by_branch": {"1": 27, "2": 29, "3": 20, "4": 2, "5": 5, "6": 4, "7 to 96": 12}, "modes_that_carry_the_most_heat": [{"branch": 2, "at": "q = (1/5, 1/5, 0)", "equivalent_wavevectors": 4, "frequency_cm-1": 59, "speed_km_per_s": 5.1, "lifetime_ps": 7.8, "percent_of_heat": 4.1}, {"branch": 3, "at": "q = (0, 1/5, 0)", "equivalent_wavevectors": 2, "frequency_cm-1": 56, "speed_km_per_s": 6.3, "lifetime_ps": 8.4, "percent_of_heat": 3.6}, {"branch": 2, "at": "q = (0, 1/5, 1/7)", "equivalent_wavevectors": 4, "frequency_cm-1": 50, "speed_km_per_s": 3.7, "lifetime_ps": 13, "percent_of_heat": 3.5}, {"branch": 3, "at": "q = (1/5, 0, 0)", "equivalent_wavevectors": 2, "frequency_cm-1": 74, "speed_km_per_s": 7.1, "lifetime_ps": 5.2, "percent_of_heat": 3.3}, {"branch": 2, "at": "q = (1/5, 0, 0)", "equivalent_wavevectors": 2, "frequency_cm-1": 27, "speed_km_per_s": 2.5, "lifetime_ps": 37, "percent_of_heat": 2.9}, {"branch": 3, "at": "q = (1/5, 1/5, 0)", "equivalent_wavevectors": 4, "frequency_cm-1": 77, "speed_km_per_s": 6.0, "lifetime_ps": 3.9, "percent_of_heat": 2.8}, {"branch": 1, "at": "q = (0, 0, 1/7)", "equivalent_wavevectors": 2, "frequency_cm-1": 21, "speed_km_per_s": 2.3, "lifetime_ps": 40, "percent_of_heat": 2.7}, {"branch": 3, "at": "q = (0, 0, 1/7)", "equivalent_wavevectors": 2, "frequency_cm-1": 63, "speed_km_per_s": 6.3, "lifetime_ps": 5.2, "percent_of_heat": 2.5}], "heat_capacity_weighted_anharmonic_linewidth_percent_of_frequency": 3.7, "cubic_forces_at_classical_thermal_displacements_percent_of_harmonic": 16, "four_phonon_percent_of_heat_carrying_phonons_scattering": 21, "tunnelling_percent_of_conductivity": 12}, "ground_state": {"method": "r²SCAN+rVV10", "program": "dft", "energy_above_hull_meV_per_atom": 97, "magnetic_order": "none"}, "notes_on_the_results": {"notes": ["The isotopes' scattering is by Tamura's formula, with each atom's density of modes from our own sum over 10,416 wavevectors, in place of phono3py's widths.", "The four-phonon rates are our own sum of the golden rule. Beside the quartic constants, their amplitude has the cubic ones in second order, which cancel much of the quartic term where stiff bonds swing.", "Resonances, which the three-phonon rates already count, are subtracted from the four-phonon ones, and a rate that then falls below zero is set to zero.", "The direction of the lowest principal value lies 23° from the normal to b and c.", "The mean conductivity may not be converged, since in the relaxation-time approximation it changes by 18% between a coarser mesh of phonons and this one.", "The values along b and c are rough, since in the relaxation-time approximation they change by up to 35% between a coarser mesh of phonons and this one.", "The conductivity would be 26% higher without four-phonon scattering, and unchanged in the relaxation-time approximation.", "Our own correction for the longest sound waves, which phono3py's mesh samples poorly, gives 17% of the conductivity.", "The grains' walls are taken to scatter every phonon. The conductivity in grains includes 0.38 W/(m K) of tunnelling, which was calculated again with the walls' scattering added to the modes' widths. The values by axis within one grain include tunnelling.", "Tunnelling isn't calculated again for the mean values without four-phonon scattering and with one isotope of each element, but is held at 0.38 W/(m K).", "By the fitted force constants, the lowest optical mode at Γ is 88 cm⁻¹, with 87% of its kinetic energy on O (50% on O4 and 13% on O3); and the lowest mode of the waves that double the cell, at q = (1/2, 0, 0), is 33 cm⁻¹, moving the atoms mostly along c, with 77% of its kinetic energy on O (21% on O3 and 19% on O1) and 13% on B. Under 40 cm⁻¹ the fit can be off by tens of cm⁻¹, and can hide a weak instability. A mode can be low because its atoms are heavy, so these shares needn't show which atom is held most loosely.", "A separate calculation of its harmonic spectrum, by frozen waves, found no imaginary mode at its own wavevectors."]}, "run_times": {"this_property": ["Drawing of randomly displaced supercells: 4 s on 4 vCPUs (AMD EPYC).", "r²SCAN+rVV10 single point, 74 runs: from 5 s (96 atoms, 4 k-points) to 29 s (160 atoms, 2×2×2 k-mesh) on 16 vCPUs, summing to 14 min.", "r²SCAN DFPT permittivity and Born charges with their ground state (32 atoms, 45 k-points, further k-points of its own for the field's response): 3 s on one H100 GPU.", "phono3py and our own script, phonon Boltzmann transport with three-phonon scattering and randomly sampled four-phonon processes, after a fit of force constants to given forces (32 atoms, 175 three-phonon q-points): 33 min on 16 vCPUs (AMD EPYC).", "Together these used 12 vCPU-hours and 3 s of an H100."]}}